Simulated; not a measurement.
{"material": "amorphous SiO₂/largely crystalline HfO₂ with an oxide layer of 75% V and 25% Sn", "family": "dipole layers between amorphous silica and largely crystalline hafnia", "design": {"dopant": "Sn", "codopant": "V", "share": 75}, "added_cations_1e14_per_cm2": {"Sn": 1.81, "V": 5.44}, "method": "Learned potentials made this structure. NEP89 quenched the two films, and PET-MAD relaxed them, and then, with every mass set to 25 u, melted the middle of the stack at 5000 K, held it at 3200 K for 4.5 ps, cooled it to 1400 K in 9 ps and then to 100 K, and relaxed it. r²SCAN at 500 eV (PAW, Γ point, dipole correction) then relaxed it for up to 12 steps, towards 0.12 eV/Å. Atoms tagged 0 stayed where the potentials put them, and those tagged 2 moved as one body. The undoped stacks' and crystalline oxides' values were calculated beforehand in the DFT code, with the same PAW files. A threshold shift is the vacuum step of a blank, which is the same stack with a layer of HfO₂, less this stack's.", "check_against_measurements": "This method missed its check: for six elements, differences between mean shifts were 0.32 V off, where 0.25 was allowed and predicting no change gives 0.44. That supports a large change's direction, and not its size. The other quantities are unchecked. No measured shift was compared for Sn. No measured shift was compared for V.", "limits": "There is no silicon channel, gate metal or fixed charge, and the layer was put at the interface by hand. The potentials have no explicit long-range electrostatics. PET-MAD's energies favour large dipoles more than r²SCAN's do, so it probably exaggerates differences between layers. The slab's free faces can set its gap. The melt's height is fixed by an assumed volume for each oxide, which the added thickness mostly repeats.", "note": "This is one small glass. Its step scatters from glass to glass by 0.6 to 1.2 V, depending on the layer, so only the mean of many is a prediction. A state's shares are as the DFT code divides it among the atoms, and another division would give other shares.", "zero_of_the_shifts": "The blank only adds HfO₂ to HfO₂, which should shift nothing, yet its vacuum step lies 0.26 ± 0.05 V from that of the stack with no layer, for an unknown cause. So the zero of these shifts is unsure by about that much, and those from the blank were mostly more negative than the measured ones. This layer's mean shift is negative from the blank and positive from the stack with no layer, so the calculation doesn't show which way it moves a threshold.", "threshold_shift_of_all_cells_V": {"mean": -0.144, "standard_error": 0.078, "cells": 119, "mean_from_the_stack_with_no_layer": 0.134}, "r2SCAN": {"vacuum_step_hafnia_less_silica_eV": -1.578, "slab_gap_eV": 2.373, "highest_filled_state_shares": {"O": 0.95, "Si": 0.0, "Hf": 0.05, "V": 0.0, "Sn": 0.0}, "lowest_empty_state_shares": {"O": 0.3, "Si": 0.0, "Hf": 0.01, "V": 0.62, "Sn": 0.07}, "threshold_shift_V": 0.562, "largest_force_left_eV_per_angstrom": 0.096, "dopants": {"Sn": {"effective_coordination_number": 5.17, "oxygen_bond_angstrom": 2.024, "share_of_its_oxygens_on_Si": 0.18, "share_of_its_oxygens_on_Hf": 0.36}, "V": {"effective_coordination_number": 3.99, "oxygen_bond_angstrom": 1.739, "share_of_its_oxygens_on_Si": 0.17, "share_of_its_oxygens_on_Hf": 0.46}}, "Si_O_Si_bridges": 45, "oxygens_on_one_Si": 6, "O_O_bonds": 0}, "structure_from_the_learned_potentials": {"cell_angstrom": [10.5, 10.5, 30.0], "elements": "O Si O O O Si Si Si Si O O Si O O O O Si O O O O O O Si O Si O O O O O Si O O O O Si O O Si O O Si O Si Si O O O Si Si Si Si O Si Si O Si O O O Si Si O O O O O O O O O O Hf O O O Hf Hf Hf O O O Hf O O O O Hf Hf Hf Hf O Hf Hf O O O O O Hf Hf O O O Hf Hf Hf O O O O O O O Hf O O O O O O O Hf O O Hf Hf Hf O O Hf O O O O Hf O O O O O O Hf O O O V O O V V O O O V O O O O O O O Sn V O O Sn O O V", "tags": "100111011111110000011000110101110111101010111000010100011101000001110001222211122121211111112122112221212221222211121112211212122111221122112212111111111111111111111111111", "positions_angstrom": [[1.604, 0.536, 11.806], [4.524, 10.298, 6.049], [1.972, 4.996, 6.595], [3.334, 10.397, 10.064], [2.845, 2.353, 10.264], [5.554, 0.496, 12.984], [3.104, 3.962, 7.165], [0.424, 5.397, 11.174], [6.256, 8.181, 13.448], [0.729, 8.782, 10.608], [6.69, 7.894, 11.912], [0.641, 9.713, 11.986], [5.242, 6.68, 20.819], [7.551, 4.336, 11.148], [4.598, 0.019, 7.687], [3.506, 0.895, 5.386], [0.924, 6.164, 7.06], [7.426, 4.479, 6.442], [9.435, 8.549, 8.759], [5.248, 1.44, 20.658], [6.938, 0.466, 12.1], [1.912, 10.171, 6.99], [0.801, 6.593, 8.629], [9.848, 1.529, 6.393], [0.08, 7.26, 15.452], [5.76, 7.514, 10.616], [3.828, 8.836, 5.825], [8.852, 2.202, 11.844], [4.62, 3.964, 6.498], [1.144, 4.335, 10.162], [5.691, 6.811, 14.129], [0.003, 7.669, 9.635], [3.237, 8.404, 8.343], [8.211, 3.885, 13.857], [5.213, 9.446, 13.388], [4.263, 1.107, 12.185], [3.005, 1.017, 11.155], [7.57, 10.186, 7.642], [10.043, 4.536, 12.202], [2.565, 8.672, 6.869], [9.598, 10.212, 12.216], [9.697, 3.078, 6.8], [8.617, 3.746, 12.275], [7.437, 8.626, 14.457], [3.268, 5.988, 11.935], [2.15, 1.126, 6.268], [9.974, 0.565, 7.706], [9.91, 5.659, 6.676], [6.497, 2.114, 7.029], [2.72, 3.939, 10.035], [7.138, 0.727, 6.458], [8.465, 0.664, 11.535], [8.919, 4.444, 7.148], [8.658, 4.427, 8.766], [4.135, 9.626, 8.972], [7.261, 4.867, 9.623], [5.4, 8.815, 9.691], [4.65, 5.657, 14.548], [6.092, 4.233, 8.644], [1.131, 8.925, 13.3], [2.488, 2.455, 7.164], [8.942, 10.105, 8.524], [6.124, 3.7, 7.101], [1.508, 7.546, 6.386], [8.492, 1.073, 5.614], [6.645, 6.393, 9.809], [8.571, 0.309, 9.947], [9.877, 6.523, 10.61], [3.309, 4.565, 8.63], [6.03, 0.002, 5.513], [0.724, 1.404, 5.536], [3.599, 4.578, 11.224], [3.584, 2.75, 22.796], [5.334, 3.867, 23.078], [0.088, 5.277, 22.596], [5.328, 5.238, 24.547], [3.737, 6.948, 18.74], [7.116, 0.271, 20.465], [5.375, 2.868, 19.138], [7.087, 1.284, 24.187], [7.085, 0.027, 22.605], [8.765, 9.389, 20.932], [1.833, 10.488, 24.559], [3.573, 0.324, 20.49], [7.082, 8.001, 22.788], [5.293, 4.143, 20.906], [3.769, 9.411, 19.082], [8.264, 5.765, 15.893], [2.02, 8.297, 19.137], [5.397, 8.106, 19.359], [10.485, 5.384, 20.401], [8.666, 2.86, 19.071], [3.573, 5.278, 22.596], [0.098, 0.059, 20.434], [8.838, 3.866, 23.081], [8.831, 5.24, 24.548], [7.024, 1.627, 18.981], [5.427, 9.414, 20.968], [8.84, 10.488, 24.557], [5.335, 10.488, 24.561], [5.332, 9.118, 23.088], [3.562, 5.558, 20.439], [3.581, 0.026, 22.604], [10.154, 10.036, 15.873], [0.087, 2.751, 22.798], [3.578, 6.529, 24.181], [1.835, 3.868, 23.084], [1.937, 2.985, 19.268], [0.086, 0.028, 22.6], [0.081, 8.002, 22.791], [5.338, 2.431, 24.607], [1.827, 7.681, 24.611], [8.777, 4.088, 20.887], [6.976, 6.845, 19.015], [2.051, 8.006, 17.103], [3.586, 1.281, 24.187], [1.847, 4.21, 20.949], [0.042, 8.862, 19.25], [4.114, 5.939, 16.102], [1.837, 2.43, 24.614], [5.332, 7.678, 24.609], [3.601, 1.59, 18.654], [3.585, 4.14, 18.99], [7.08, 6.531, 24.177], [1.739, 1.455, 20.565], [7.077, 5.277, 22.592], [8.713, 7.981, 19.257], [8.833, 9.119, 23.084], [0.087, 1.279, 24.188], [3.376, 8.176, 15.118], [9.698, 2.165, 15.195], [7.025, 5.474, 20.514], [7.089, 2.752, 22.794], [8.828, 7.68, 24.608], [7.013, 4.136, 19.023], [5.223, 4.164, 14.61], [1.83, 9.119, 23.084], [3.58, 8.001, 22.797], [5.625, 2.763, 17.02], [0.084, 3.782, 19.091], [1.831, 5.239, 24.558], [8.836, 2.431, 24.614], [1.592, 10.498, 18.389], [0.081, 6.532, 24.181], [1.911, 9.409, 20.956], [8.87, 6.608, 20.751], [8.68, 8.022, 17.169], [3.761, 7.565, 16.579], [2.323, 0.005, 15.825], [9.946, 6.293, 18.398], [5.06, 2.598, 15.458], [2.414, 0.964, 17.251], [7.095, 9.382, 18.921], [3.423, 5.799, 13.529], [4.319, 7.034, 11.27], [9.025, 3.838, 15.532], [10.416, 4.687, 16.085], [9.637, 1.25, 17.971], [5.358, 8.35, 17.04], [8.305, 3.316, 16.933], [1.47, 2.332, 17.309], [9.031, 1.366, 20.497], [1.68, 6.275, 11.754], [7.182, 8.966, 16.37], [9.298, 0.895, 16.339], [3.526, 2.172, 15.74], [5.78, 1.38, 14.336], [1.251, 8.895, 15.258], [7.634, 0.384, 16.306], [1.692, 6.628, 20.278], [9.656, 6.362, 16.574]]}, "structure_after_r2SCAN": {"cell_angstrom": [10.5, 10.5, 30.0], "elements": "O Si O O O Si Si Si Si O O Si O O O O Si O O O O O O Si O Si O O O O O Si O O O O Si O O Si O O Si O Si Si O O O Si Si Si Si O Si Si O Si O O O Si Si O O O O O O O O O O Hf O O O Hf Hf Hf O O O Hf O O O O Hf Hf Hf Hf O Hf Hf O O O O O Hf Hf O O O Hf Hf Hf O O O O O O O Hf O O O O O O O Hf O O Hf Hf Hf O O Hf O O O O Hf O O O O O O Hf O O O V O O V V O O O V O O O O O O O Sn V O O Sn O O V", "tags": "100111011111110000011000110101110111101010111000010100011101000001110001222211122121211111112122112221212221222211121112211212122111221122112212111111111111111111111111111", "positions_angstrom": [[1.581, 0.641, 11.718], [4.524, 10.298, 6.049], [1.972, 4.996, 6.595], [3.357, 10.373, 10.094], [2.856, 2.356, 10.161], [5.555, 0.511, 12.836], [3.104, 3.962, 7.165], [0.459, 5.442, 11.144], [6.327, 8.291, 13.268], [0.766, 8.857, 10.497], [6.796, 7.98, 11.752], [0.665, 9.787, 11.856], [5.245, 6.897, 20.373], [7.548, 4.368, 11.115], [4.598, 0.019, 7.687], [3.506, 0.895, 5.386], [0.924, 6.164, 7.06], [7.426, 4.479, 6.442], [9.435, 8.549, 8.759], [5.225, 1.658, 20.223], [6.952, 0.525, 11.99], [1.912, 10.171, 6.99], [0.801, 6.593, 8.629], [9.848, 1.529, 6.393], [0.06, 7.433, 15.062], [5.83, 7.543, 10.508], [3.828, 8.836, 5.825], [8.907, 2.233, 11.745], [4.62, 3.964, 6.498], [1.145, 4.346, 10.147], [5.874, 6.879, 13.928], [0.023, 7.695, 9.608], [3.237, 8.404, 8.343], [8.234, 3.858, 13.749], [5.177, 9.456, 13.144], [4.274, 1.211, 12.11], [3.008, 1.061, 11.095], [7.57, 10.186, 7.642], [10.067, 4.577, 12.169], [2.565, 8.672, 6.869], [9.624, 10.241, 12.17], [9.697, 3.078, 6.8], [8.655, 3.767, 12.172], [7.438, 8.902, 14.266], [3.326, 6.02, 11.834], [2.15, 1.126, 6.268], [9.974, 0.565, 7.706], [9.91, 5.659, 6.676], [6.497, 2.114, 7.029], [2.715, 3.942, 10.012], [7.138, 0.727, 6.458], [8.495, 0.696, 11.483], [8.919, 4.444, 7.148], [8.658, 4.427, 8.766], [4.135, 9.626, 8.972], [7.269, 4.883, 9.586], [5.44, 8.843, 9.615], [4.834, 5.727, 14.322], [6.092, 4.233, 8.644], [1.254, 8.951, 13.086], [2.488, 2.455, 7.164], [8.942, 10.105, 8.524], [6.124, 3.7, 7.101], [1.508, 7.546, 6.386], [8.492, 1.073, 5.614], [6.713, 6.425, 9.709], [8.583, 0.327, 9.917], [9.908, 6.579, 10.62], [3.309, 4.565, 8.63], [6.03, 0.002, 5.513], [0.724, 1.404, 5.536], [3.599, 4.562, 11.204], [3.589, 3.009, 22.341], [5.34, 4.126, 22.622], [0.093, 5.536, 22.14], [5.333, 5.497, 24.091], [3.776, 7.141, 18.275], [7.108, 0.491, 20.044], [5.405, 3.083, 18.727], [7.092, 1.543, 23.732], [7.09, 0.286, 22.15], [8.741, 9.615, 20.436], [1.838, 10.746, 24.104], [3.522, 0.577, 20.029], [7.087, 8.26, 22.333], [5.3, 4.375, 20.457], [3.795, 9.588, 18.731], [8.329, 5.793, 15.604], [2.018, 8.533, 18.728], [5.429, 8.322, 18.943], [10.536, 5.62, 19.969], [8.705, 3.046, 18.806], [3.578, 5.537, 22.14], [0.048, 0.364, 19.91], [8.843, 4.124, 22.625], [8.836, 5.499, 24.092], [7.057, 1.839, 18.583], [5.517, 9.623, 20.519], [8.845, 10.747, 24.102], [5.34, 10.747, 24.105], [5.337, 9.377, 22.632], [3.58, 5.756, 19.999], [3.586, 0.285, 22.148], [10.432, 10.274, 15.743], [0.092, 3.01, 22.343], [3.583, 6.788, 23.726], [1.84, 4.127, 22.629], [1.94, 3.228, 18.731], [0.091, 0.287, 22.144], [0.086, 8.261, 22.336], [5.343, 2.69, 24.152], [1.832, 7.94, 24.155], [8.808, 4.348, 20.475], [7.023, 7.081, 18.607], [2.078, 8.082, 16.743], [3.591, 1.54, 23.732], [1.878, 4.428, 20.476], [0.066, 9.133, 18.778], [4.372, 5.966, 15.897], [1.842, 2.689, 24.159], [5.338, 7.937, 24.154], [3.647, 1.808, 18.182], [3.609, 4.358, 18.524], [7.085, 6.79, 23.721], [1.716, 1.714, 20.023], [7.082, 5.536, 22.136], [8.78, 8.182, 18.836], [8.838, 9.378, 22.628], [0.092, 1.538, 23.732], [3.428, 8.137, 14.843], [9.99, 2.319, 14.96], [7.053, 5.708, 20.072], [7.094, 3.01, 22.338], [8.833, 7.939, 24.153], [7.06, 4.342, 18.614], [5.397, 4.23, 14.21], [1.836, 9.378, 22.629], [3.585, 8.26, 22.342], [5.732, 2.929, 16.644], [0.091, 4.012, 18.663], [1.836, 5.498, 24.102], [8.841, 2.69, 24.159], [1.772, 10.622, 17.886], [0.086, 6.791, 23.726], [1.871, 9.704, 20.504], [8.912, 6.837, 20.331], [8.709, 8.174, 16.759], [3.894, 7.582, 16.315], [2.569, 0.102, 15.388], [10.047, 6.53, 18.025], [5.152, 2.716, 15.109], [2.526, 1.139, 16.764], [7.113, 9.618, 18.362], [3.525, 5.892, 13.421], [4.406, 7.016, 11.149], [9.193, 3.947, 15.298], [10.551, 4.882, 15.797], [9.837, 1.316, 17.973], [5.384, 8.542, 16.673], [8.517, 3.309, 16.68], [1.458, 2.44, 16.837], [8.941, 1.627, 20.294], [1.737, 6.319, 11.673], [7.234, 9.308, 16.17], [9.592, 1.137, 16.196], [3.584, 2.397, 15.378], [5.828, 1.314, 14.231], [1.401, 8.984, 15.009], [7.95, 0.656, 16.034], [1.74, 6.867, 19.877], [9.692, 6.542, 16.21]]}, "run_times": ["melt and quench of 2 cells with the learned potential PET-MAD, 64 runs (171 atoms): 2,137 to 6,844 s each on 4 vCPUs (AMD EPYC, Intel Xeon).", "r²SCAN relaxation, 128 runs (171 atoms): 112 to 1,856 s each on 16 vCPUs (AMD EPYC, Intel Xeon).", "HSE06 single point, 4 runs (171 atoms): 634 to 1,281 s each on 16 vCPUs (AMD EPYC, Intel Xeon)."]}